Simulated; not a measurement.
{"formula": "Zn2CrSbO6", "space_group": "P2_1/m", "property": "band gap", "method": {"name": "HSE06, without phonons or spin–orbit coupling, but for the values that name the coupling", "program": "dft", "known_error": "In our tests on 44 magnetic insulators of 3d metals, HSE06 missed the measured gap, mostly an edge of absorption, by 0.7 eV on average, and was usually too wide."}, "notes": ["The least direct gap is taken within one spin.", "Excitations within a partly filled d shell can absorb light far below this gap.", "That is with the moments along c, and is only an estimate, since a magnet's band edges may be other states in the two methods.", "Coordinates of k are in the reciprocal axes of the conventional cell.", "The remaining notes are on the crystal's structure and ground state.", "r²SCAN+U can choose the wrong magnetic order, or give one to a crystal that really has none."], "caution": "The crystal's structure or ground state is in some doubt; see the notes after the results.", "values": {"band_gap_eV": 3.18, "gap_type": "indirect", "valence_top_at": "zone-boundary point k = (0.5, 0, −0.5)", "conduction_bottom_at": "Γ", "least_direct_gap_eV": 3.28, "least_direct_gap_at": "Γ", "band_gap_with_spin_orbit_eV": 3.18, "sizes_of_the_largest_moments_within_atomic_spheres_μB": {"Cr": 2.48}}, "structure": {"cell": {"a": 5.16, "b": 7.596, "c": 5.227, "beta": 90.01}, "sites": [["Zn", "2e", 0.0116, 0.25, 0.4462], ["Zn", "2e", 0.518, 0.25, 0.9798], ["Cr", "2a", 0, 0, 0], ["Sb", "2d", 0.5, 0, 0.5], ["O", "2e", 0.6293, 0.25, 0.5761], ["O", "2e", 0.8866, 0.25, 0.0773], ["O", "4f", 0.1792, 0.0665, 0.6765], ["O", "4f", 0.3284, 0.0666, 0.1811]], "relaxed_in": "r²SCAN+U (U = 1 eV on Cr)", "starting_structure": "a calculated one from the Alexandria database"}, "ground_state": {"method": "r²SCAN+U", "program": "dft", "energy_above_hull_meV_per_atom": 93, "band_gap_eV": 1.96, "band_gap_with_spin_orbit_eV": 1.97, "magnetic_order": "ferromagnetic", "kind_of_order_is_decided_in_this_method": false}, "notes_on_the_results": {"notes": ["Both edges belong to the majority spin.", "Spin–orbit coupling doesn't change the gap in r²SCAN+U on this structure, and so is taken not to change HSE06's.", "The remaining notes are on the crystal's structure and ground state.", "The magnetic order is undecided, since the lowest states are too close to rank with confidence.", "The gap depends on the order: in r²SCAN+U and on the same k-points, another state, with opposed spins and no net moment, has a gap that is 0.08 eV wider."]}, "run_times": {"this_property": ["HSE06 single point with band energies (20 atoms, 32 k-points, bands at 1 k-point, spin-polarised): 30 s on 16 vCPUs (AMD EPYC)."]}}